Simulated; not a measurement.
{"material": "amorphous SiO₂/largely crystalline HfO₂ with an oxide layer of Po, at 3.6×10¹⁴ cations/cm²", "family": "thinner and thicker dipole layers between amorphous silica and largely crystalline hafnia", "design": {"dopant": "Po", "codopant": null, "share": 50, "cations": 4}, "added_cations_1e14_per_cm2": {"Po": 3.63}, "method": "Learned potentials made this structure. NEP89 quenched the two films, and PET-MAD relaxed them, and then, with every mass set to 25 u, melted the middle of the stack at 5000 K, held it at 3200 K for 4.5 ps, cooled it to 1400 K in 9 ps and then to 100 K, and relaxed it. r²SCAN at 500 eV (PAW, Γ point, dipole correction) then relaxed it for up to 12 steps, towards 0.12 eV/Å. Atoms tagged 0 stayed where the potentials put them, and those tagged 2 moved as one body. The undoped stacks' and crystalline oxides' values were calculated beforehand in the DFT code, with the same PAW files. A threshold shift is the vacuum step of a blank, which is the same stack with a layer of HfO₂, less this stack's. The blank's layer has as many cations as this one. What HSE06 adds to the blank is taken from a blank with eight. No cell was tested for whether bonds still join the silica to the hafnia.", "check_against_measurements": "At this dose the method failed its check. With La, Al and Y, mean shifts from the blank were 0.165 V off, where predicting no shift gives 0.166, though the three came out in the measured order. From the stack with no layer, which wasn't the check's zero, they were 0.05 V off. The measured values were interpolated or scaled from other doses, and the other elements and quantities are unchecked at this one. No measured shift was compared for Po.", "limits": "There is no silicon channel, gate metal or fixed charge, and the layer was put at the interface by hand. The potentials have no explicit long-range electrostatics. PET-MAD's energies favour large dipoles more than r²SCAN's do, so it probably exaggerates differences between layers. The slab's free faces can set its gap. The melt's height is fixed by an assumed volume for each oxide, which the added thickness mostly repeats.", "note": "This is one small glass. Its step scatters from glass to glass by 0.6 to 1.2 V, depending on the layer, so only the mean of many is a prediction. A state's shares are as the DFT code divides it among the atoms, and another division would give other shares.", "zero_of_the_shifts": "The blank only adds HfO₂ to HfO₂, which should shift nothing, yet its vacuum step lies 0.21 ± 0.05 V from that of the stack with no layer, for an unknown cause. So the zero of these shifts is unsure by about that much, and those from the blank were mostly more negative than the measured ones.", "threshold_shift_of_all_cells_V": {"mean": -0.795, "standard_error": 0.072, "cells": 125, "mean_from_the_stack_with_no_layer": -0.567}, "r2SCAN": {"vacuum_step_hafnia_less_silica_eV": -0.303, "slab_gap_eV": 3.326, "highest_filled_state_shares": {"O": 0.95, "Si": 0.0, "Hf": 0.05, "Po": 0.0}, "lowest_empty_state_shares": {"O": 0.46, "Si": 0.03, "Hf": 0.01, "Po": 0.5}, "threshold_shift_V": -1.085, "largest_force_left_eV_per_angstrom": 0.345, "dopants": {"Po": {"effective_coordination_number": 4.26, "oxygen_bond_angstrom": 2.129, "share_of_its_oxygens_on_Si": 0.79, "share_of_its_oxygens_on_Hf": 0.36}}, "Si_O_Si_bridges": 38, "oxygens_on_one_Si": 21, "O_O_bonds": 0}, "structure_from_the_learned_potentials": {"cell_angstrom": [10.5, 10.5, 28.0], "elements": "O O Si O Si O O O O O Si Si O O O O O O O Si O O Si O O O O O Si O O O O Si O Si O Si O O Si O O O Si O O O Si O Si Si Si Si Si O O O O O O O O O Si Si Si Si O Si O Si O O O Hf O O O O O O O Hf Hf O O O O O Hf Hf O O O O O O Hf Hf O O Hf O Hf O O Hf Hf O Hf Hf O O Hf O Hf O O Hf O O O O O O Hf O Hf O O Hf O O O Hf O Hf Hf O O Hf Hf O O Po O O O O O Po Po Po O O", "tags": "111011001000011111000100110010101011101010011011010000000011000001111111212212121112222111212211112111111221122112221222212122221122111211222112111111111111", "positions_angstrom": [[4.836, 4.989, 14.251], [2.24, 5.032, 9.481], [1.042, 0.618, 9.07], [2.556, 7.418, 8.678], [2.165, 8.064, 15.135], [10.415, 4.023, 9.521], [2.048, 0.667, 7.851], [3.734, 3.728, 5.917], [1.34, 9.673, 9.749], [0.396, 8.59, 7.633], [4.088, 7.032, 8.328], [5.14, 9.681, 6.798], [4.251, 5.845, 7.24], [1.301, 3.147, 17.57], [4.135, 8.318, 18.739], [5.774, 4.196, 11.805], [0.304, 7.359, 10.053], [4.705, 8.506, 12.006], [7.866, 5.01, 7.528], [4.957, 4.532, 6.602], [5.914, 10.472, 8.0], [8.004, 0.043, 9.547], [1.022, 4.642, 8.491], [4.654, 8.32, 7.538], [7.128, 1.404, 15.297], [6.361, 8.76, 10.054], [7.579, 8.41, 7.829], [7.849, 2.363, 8.268], [0.126, 2.851, 10.639], [9.134, 9.117, 5.756], [2.826, 8.334, 16.62], [1.551, 3.405, 7.579], [7.077, 4.387, 9.838], [1.189, 8.236, 8.981], [7.595, 9.268, 14.676], [9.809, 7.095, 11.329], [7.958, 4.301, 12.519], [7.139, 3.821, 8.348], [9.27, 0.19, 17.103], [9.204, 5.132, 5.385], [2.061, 3.008, 12.889], [6.347, 9.361, 5.723], [3.873, 10.435, 6.125], [3.206, 2.955, 11.73], [3.406, 5.492, 13.648], [7.524, 7.031, 5.642], [10.252, 10.222, 14.361], [1.269, 1.774, 10.178], [2.306, 0.413, 6.267], [9.18, 2.112, 10.619], [7.704, 5.474, 5.98], [7.001, 9.549, 8.823], [0.225, 5.644, 5.773], [2.143, 3.384, 6.037], [7.676, 8.526, 6.204], [5.615, 3.677, 7.819], [6.231, 4.824, 5.573], [2.024, 1.841, 5.534], [4.795, 6.756, 9.764], [10.082, 0.926, 8.43], [0.423, 7.21, 5.317], [0.58, 5.734, 7.367], [1.295, 9.807, 5.602], [1.266, 4.502, 5.208], [0.193, 8.676, 6.042], [5.586, 7.692, 10.941], [7.321, 5.203, 11.228], [8.747, 1.407, 9.214], [8.733, 6.002, 10.832], [0.186, 3.303, 16.448], [5.061, 10.106, 14.625], [6.547, 10.358, 15.245], [9.155, 6.832, 20.957], [8.756, 5.956, 17.217], [7.405, 9.585, 22.73], [5.658, 8.296, 22.351], [3.629, 0.344, 19.154], [2.16, 4.312, 20.767], [9.222, 8.456, 12.013], [3.909, 1.902, 22.789], [2.082, 0.479, 17.041], [7.212, 5.469, 19.212], [2.302, 4.291, 13.856], [9.162, 3.054, 22.355], [0.407, 0.468, 21.256], [5.663, 4.304, 20.77], [0.411, 1.902, 22.784], [4.008, 2.854, 18.484], [0.3, 2.349, 15.184], [2.34, 9.444, 14.318], [9.156, 8.297, 22.349], [4.076, 6.688, 17.478], [3.902, 9.587, 22.725], [7.406, 7.145, 22.777], [0.562, 7.692, 15.349], [2.286, 5.911, 17.16], [5.889, 7.664, 16.875], [0.084, 5.488, 19.016], [7.407, 5.713, 21.251], [7.767, 1.432, 17.294], [5.51, 5.149, 16.958], [4.16, 5.649, 19.162], [5.475, 4.11, 18.716], [0.64, 0.365, 19.196], [2.373, 9.399, 18.44], [3.904, 7.147, 22.777], [3.907, 4.342, 22.723], [0.466, 6.459, 17.278], [8.81, 4.484, 18.676], [0.403, 9.588, 22.721], [3.906, 5.716, 21.251], [9.407, 9.541, 18.677], [7.87, 8.276, 18.569], [7.411, 1.9, 22.792], [3.908, 0.468, 21.263], [0.409, 4.343, 22.718], [7.114, 6.193, 16.204], [5.661, 9.555, 20.772], [2.158, 6.835, 20.953], [5.662, 3.051, 22.357], [2.16, 1.583, 20.969], [6.482, 6.567, 11.637], [5.657, 6.829, 20.96], [2.3, 1.592, 13.635], [2.155, 9.558, 20.767], [9.159, 4.308, 20.767], [2.16, 3.054, 22.353], [5.66, 1.58, 20.976], [6.117, 9.105, 18.521], [7.481, 4.433, 15.056], [9.158, 1.583, 20.971], [7.409, 0.466, 21.264], [0.518, 8.31, 18.271], [8.476, 6.7, 14.592], [9.258, 3.03, 17.218], [2.156, 8.299, 22.346], [7.476, 0.289, 19.094], [2.335, 1.902, 18.651], [0.406, 5.718, 21.245], [7.412, 4.341, 22.725], [9.151, 9.558, 20.77], [1.286, 0.59, 15.108], [9.346, 8.563, 13.994], [0.408, 7.147, 22.773], [0.595, 3.268, 12.147], [4.25, 10.451, 12.791], [2.995, 6.831, 14.448], [6.302, 10.323, 16.9], [0.149, 4.853, 15.922], [5.69, 1.246, 12.451], [3.439, 5.786, 12.027], [9.481, 4.995, 13.938], [3.976, 4.45, 10.576], [6.176, 3.423, 13.678], [0.001, 6.447, 12.711], [7.17, 2.996, 18.459]]}, "structure_after_r2SCAN": {"cell_angstrom": [10.5, 10.5, 28.0], "elements": "O O Si O Si O O O O O Si Si O O O O O O O Si O O Si O O O O O Si O O O O Si O Si O Si O O Si O O O Si O O O Si O Si Si Si Si Si O O O O O O O O O Si Si Si Si O Si O Si O O O Hf O O O O O O O Hf Hf O O O O O Hf Hf O O O O O O Hf Hf O O Hf O Hf O O Hf Hf O Hf Hf O O Hf O Hf O O Hf O O O O O O Hf O Hf O O Hf O O O Hf O Hf Hf O O Hf Hf O O Po O O O O O Po Po Po O O", "tags": "111011001000011111000100110010101011101010011011010000000011000001111111212212121112222111212211112111111221122112221222212122221122111211222112111111111111", "positions_angstrom": [[4.738, 4.637, 14.222], [2.268, 5.011, 9.455], [1.025, 0.599, 9.056], [2.556, 7.418, 8.678], [2.25, 7.928, 15.021], [10.421, 4.028, 9.53], [2.048, 0.667, 7.851], [3.734, 3.728, 5.917], [1.341, 9.669, 9.752], [0.396, 8.59, 7.633], [4.088, 7.032, 8.328], [5.14, 9.681, 6.798], [4.251, 5.845, 7.24], [1.439, 2.87, 17.371], [4.25, 8.073, 18.612], [5.789, 4.181, 11.795], [0.284, 7.34, 10.002], [4.671, 8.536, 11.939], [7.866, 5.01, 7.528], [4.957, 4.532, 6.602], [5.914, 10.472, 8.0], [7.983, 0.046, 9.559], [1.022, 4.642, 8.491], [4.654, 8.32, 7.538], [7.175, 1.365, 15.202], [6.349, 8.734, 10.025], [7.579, 8.41, 7.829], [7.849, 2.363, 8.268], [0.105, 2.831, 10.627], [9.134, 9.117, 5.756], [2.903, 8.126, 16.51], [1.551, 3.405, 7.579], [7.044, 4.361, 9.833], [1.189, 8.236, 8.981], [7.605, 9.31, 14.413], [9.696, 7.147, 11.213], [8.017, 4.35, 12.484], [7.139, 3.821, 8.348], [9.468, -0.004, 16.904], [9.204, 5.132, 5.385], [2.028, 2.899, 12.848], [6.347, 9.361, 5.723], [3.873, 10.435, 6.125], [3.138, 2.906, 11.646], [3.41, 5.327, 13.601], [7.524, 7.031, 5.642], [10.371, 10.071, 14.135], [1.247, 1.767, 10.14], [2.306, 0.413, 6.267], [9.165, 2.091, 10.598], [7.704, 5.474, 5.98], [7.001, 9.549, 8.823], [0.225, 5.644, 5.773], [2.143, 3.384, 6.037], [7.676, 8.526, 6.204], [5.615, 3.677, 7.819], [6.231, 4.824, 5.573], [2.024, 1.841, 5.534], [4.797, 6.722, 9.753], [10.064, 0.891, 8.408], [0.423, 7.21, 5.317], [0.58, 5.734, 7.367], [1.295, 9.807, 5.602], [1.266, 4.502, 5.208], [0.193, 8.676, 6.042], [5.571, 7.679, 10.936], [7.302, 5.191, 11.222], [8.739, 1.392, 9.199], [8.658, 6.034, 10.699], [0.34, 3.119, 16.251], [5.051, 10.093, 14.551], [6.57, 10.326, 15.096], [9.341, 6.528, 20.754], [9.14, 5.724, 17.142], [7.591, 9.281, 22.527], [5.844, 7.992, 22.147], [3.818, 0.111, 18.949], [2.345, 4.008, 20.564], [9.086, 8.544, 11.784], [4.095, 1.598, 22.586], [2.232, 0.274, 16.886], [7.411, 5.259, 18.933], [2.225, 4.214, 13.768], [9.347, 2.75, 22.152], [0.592, 0.164, 21.053], [5.849, 4.0, 20.567], [0.597, 1.598, 22.58], [4.233, 2.601, 18.128], [0.383, 2.187, 14.965], [2.452, 9.325, 14.209], [9.342, 7.993, 22.146], [4.19, 6.458, 17.328], [4.088, 9.282, 22.521], [7.592, 6.841, 22.574], [0.668, 7.559, 15.225], [2.486, 5.598, 16.932], [5.885, 7.588, 16.687], [0.357, 5.18, 18.876], [7.593, 5.409, 21.047], [7.94, 1.227, 17.143], [5.716, 5.035, 16.826], [4.319, 5.359, 18.976], [5.659, 3.878, 18.505], [0.796, 0.064, 18.999], [2.486, 9.176, 18.308], [4.09, 6.843, 22.573], [4.093, 4.038, 22.519], [0.688, 6.236, 17.16], [9.046, 4.224, 18.513], [0.588, 9.284, 22.518], [4.091, 5.412, 21.047], [9.535, 9.286, 18.456], [7.972, 8.014, 18.026], [7.597, 1.596, 22.588], [4.093, 0.164, 21.059], [0.594, 4.039, 22.515], [7.35, 6.222, 16.438], [5.847, 9.251, 20.569], [2.344, 6.531, 20.749], [5.847, 2.747, 22.154], [2.346, 1.279, 20.765], [6.455, 6.558, 11.658], [5.842, 6.525, 20.757], [2.381, 1.473, 13.565], [2.34, 9.254, 20.563], [9.345, 4.004, 20.564], [2.346, 2.75, 22.15], [5.846, 1.275, 20.772], [6.188, 8.919, 18.293], [7.614, 4.538, 15.054], [9.344, 1.279, 20.768], [7.594, 0.162, 21.06], [0.645, 8.056, 18.138], [8.536, 6.803, 14.738], [9.412, 2.83, 17.011], [2.342, 7.995, 22.143], [7.678, -0.026, 18.893], [2.564, 1.695, 18.462], [0.592, 5.414, 21.042], [7.597, 4.037, 22.522], [9.337, 9.254, 20.567], [1.331, 0.423, 15.029], [9.327, 8.506, 13.775], [0.593, 6.843, 22.569], [0.548, 3.163, 12.152], [4.179, 10.457, 12.772], [3.106, 6.716, 14.339], [6.396, 10.21, 16.751], [0.338, 4.657, 15.735], [5.504, 1.464, 12.602], [3.468, 5.702, 11.997], [9.42, 5.055, 14.011], [3.978, 4.397, 10.57], [6.248, 3.338, 13.613], [-0.197, 6.622, 12.676], [7.372, 2.746, 18.345]]}, "run_times": ["melt and quench of 2 cells with the learned potential PET-MAD, 64 runs (156 atoms): 1,996 to 5,693 s each on 4 vCPUs (AMD EPYC, Intel Xeon).", "r²SCAN relaxation, 128 runs (156 atoms): 351 to 2,498 s each on 16 vCPUs (AMD EPYC, Intel Xeon).", "HSE06 single point, 4 runs (156 atoms): 860 to 1,402 s each on 16 vCPUs (AMD EPYC, Intel Xeon)."]}